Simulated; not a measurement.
{"formula": "CoCr2Te4", "space_group": "C2/m", "property": "magnetic ground state among collinear orders", "method": {"name": "r²SCAN", "program": "dft", "known_error": "On metals of V to Ni other than oxides and halides in our tests, it told rightly whether a magnet has a net moment or is an antiferromagnet in 82 of 96, made strong magnets' net moments 14% too large on average, and gave moments to 13 of 22 that have no magnetic order. Its competing phases and elements may have used any of our builds. Put on one zero, their energies agreed within 0.13 meV per atom in nine of ten, but about one magnetic run in fifty ended in another state."}, "notes": ["The moments are spins alone, and a site's is that within a sphere whose radius is about 0.4 of its atom's shortest bond.", "A label such as Te1 counts that element's sites, in the structure's order.", "The values with spin–orbit coupling rest on a further run, with no atom moved and the spins started along c. All the others leave it out.", "The polarisation is averaged over about 0.1 eV.", "Moments that are too large can reverse the polarisation's sign, as they do in iron.", "In our tests r²SCAN made most magnetic metals' net moments too large, a few by over half. A weak moment can be several times too large, and even a large one may not be real.", "r²SCAN puts the magnetic metals Cr, Fe and Co too low in energy beside many of their compounds, so this crystal's energy above the hull may be too high."], "caution": "Some of these results are doubtful; see the notes after them.", "structure": {"cell": {"a": 13.533, "b": 4.031, "c": 6.894, "beta": 120.33}, "sites": [["Co", "2a", 0, 0, 0], ["Cr", "4i", 0.2543, 0, 0.2668], ["Te", "4i", 0.1198, 0, 0.454], ["Te", "4i", 0.3737, 0, 0.0354]], "relaxed_in": "r²SCAN", "starting_structure": "a calculated one from the Materials Project"}, "values": {"magnetic_order": "ferromagnetic", "kind_of_order_is_decided_in_this_method": true, "net_moment_μB_per_formula_unit": 7.45, "magnetisation_T": 0.53, "site_moments_μB": {"Co": 1.54, "Cr": 3.21, "Te1": -0.18, "Te2": -0.16}, "spin_polarisation_at_fermi_level_percent": 23, "with_spin_orbit": {"sizes_of_spin_moments_μB": {"Co": 1.55, "Cr": 3.22, "Te": 0.16}, "net_spin_moment_μB_per_formula_unit": 7.52}, "without_it_on_the_same_k_points": {"sizes_of_spin_moments_μB": {"Co": 1.54, "Cr": 3.21, "Te": 0.17}, "net_spin_moment_μB_per_formula_unit": 7.44}, "list_of_orders": [{"order": "parallel spins", "energy_meV_per_magnetic_atom": 0}, {"order": "spins opposed in half of the Co–Cr pairs at 2.97 Å, none of the Cr–Cr pairs at 3.85 Å, none at 4.14 Å and half of the Co–Cr pairs at 5.01 Å", "energy_meV_per_magnetic_atom": 45}, {"order": "spins opposed in none of the Co–Cr pairs at 2.97 Å, none of the Cr–Cr pairs at 3.85 Å, all at 4.14 Å and none of the Co–Cr pairs at 5.01 Å", "energy_meV_per_magnetic_atom": 49}, {"order": "spins opposed in all of the Co–Cr pairs at 2.97 Å, all of the Cr–Cr pairs at 3.85 Å, none at 4.14 Å and all of the Co–Cr pairs at 5.01 Å (2.0 μB on Co)", "energy_meV_per_magnetic_atom": 72}, {"order": "Co opposed to Cr (spins opposed in all of the Co–Cr pairs at 2.97 Å, none of the Cr–Cr pairs at 3.85 Å, none at 4.14 Å and all of the Co–Cr pairs at 5.01 Å) (2.0 μB on Co)", "energy_meV_per_magnetic_atom": 88}]}, "ground_state": {"method": "r²SCAN", "program": "dft", "energy_above_hull_meV_per_atom": 31}, "notes_on_the_results": {"notes": ["By their coarse meshes of k-points, the list's energies can be several meV off.", "This is the lowest state found from 22 collinear starts. The list's distances and energies, per Co or Cr atom, are from rougher runs with fewer k-points, on the structure relaxed from parallel spins. With the two compared states relaxed and with the full k-points, the best other state lies 39 meV per Co or Cr atom higher. The list leaves out further states, from +54 up."]}}